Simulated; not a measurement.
{"formula": "PbEu2I6", "space_group": "R-3m", "property": "Mössbauer parameters", "of": {"nucleus": "151Eu"}, "method": {"name": "r²SCAN+rVV10", "program": "dft", "known_error": "In our tests its isomer shifts missed 26 measured ones by 1.3 mm/s on average, of a range of 14."}, "notes": ["The parameters are for atoms at rest. Velocities are for the γ ray of 21.54 keV. The coupling is eQVzz, for the ground level's tabulated quadrupole moment Q of +903 mb (Stone, IAEA, INDC(NDS)-0833, 2021).", "The isomer shift is against EuF₃, from the density at the nucleus by a straight line that is fitted to the measured shifts of 26 sites. It spreads the shifts of Eu(II) about half as widely again as they are measured. For Eu(III) it has held only in oxides and a fluoride. Beside Cl and Br, r²SCAN left that ion partly divalent, and its shift 4 mm/s too low. We haven't compared this nucleus's calculated couplings with measured ones.", "Spin–orbit coupling is left out, which can move the gradients at and beside Pb, Eu and I. In our tests it moved some heavy elements' by next to nothing, and Bi's in Bi₂Se₃ by over half.", "The gradients are those of the magnetic state, whose order, uneven filling of the orbitals or slight distortion can give a site a gradient or an asymmetry that the structure's symmetry forbids.", "The remaining notes are on the crystal's structure and ground state.", "r²SCAN can make the volume of a compound of divalent Eu 5% too small.", "r²SCAN puts europium's filled 4f states too high, so the real gap may be much wider than r²SCAN's.", "With spin–orbit coupling a gap in r²SCAN+rVV10 is usually too narrow, so it needn't be nearer the real one than the gap without.", "r²SCAN+rVV10 can choose the wrong magnetic order, or give one to a crystal that really has none."], "caution": "The crystal's structure or ground state is in some doubt; see the notes after the results.", "structure": {"cell": {"a": 4.614, "c": 63.161}, "sites": [["Pb", "3a", 0, 0, 0], ["Eu", "6c", 0, 0, 0.4444], ["I", "6c", 0, 0, 0.0821], ["I", "6c", 0, 0, 0.1932], ["I", "6c", 0, 0, 0.304]], "relaxed_in": "r²SCAN+rVV10", "starting_structure": "a calculated one, made by putting other elements into a structure from the Materials Project or the Crystallography Open Database and relaxing it with the learned potential PET-OMat"}, "values": {"sites": {"Eu": {"isomer_shift_mm_per_s": -13.2, "quadrupole_coupling_mm_per_s": 1.13, "Vzz_1e21_V_per_m2": 0.9, "asymmetry": 0, "Vzz_axis": "along c"}}}, "ground_state": {"method": "r²SCAN+rVV10", "program": "dft", "energy_above_hull_meV_per_atom": 7, "magnetic_order": "ferromagnetic", "kind_of_order_is_decided_in_this_method": false}, "notes_on_the_results": {"notes": ["No hyperfine field is given, since in our tests at Eu and Gd its contact part was 3 to 8 times the whole measured field.", "The remaining notes are on the crystal's structure and ground state.", "The magnetic order is undecided, since the lowest states are too close to rank with confidence."]}, "run_times": {"this_property": ["r²SCAN+rVV10 single point with electric field gradients (9 atoms, 121 k-points, spin-polarised): 34 s on 16 vCPUs (Intel Xeon)."]}}